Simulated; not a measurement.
{"material": "amorphous Ge₆₃Nb₂₉Ti₈ oxide", "family": "optical oxide films and glasses", "design": {"base": "Ge", "second": "Nb", "second_percent": 29, "third": "Ti", "third_percent": 8, "fourth": null, "fourth_percent": 0}, "nominal_atomic_percent": {"Ge": 20.03, "Nb": 9.22, "O": 68.2, "Ti": 2.54}, "method": "The learned potential PET-MAD-S 1.6 cooled 6 melts of about 100 atoms (starting temperature 3100 to 4200 K) at 67 to 91 K/ps, with its pressure corrected to DFT's, to 45% of their starting temperature, and then to 300 K in a few ps. r²SCAN+rVV10 then relaxed each glass's atoms and volume at 0 K. Springs kept the hot anions from pairing. So fast a quench leaves more disorder than a real glass has, and the composition may really crystallise or unmix. VASP then calculated the cells in r²SCAN+rVV10 at one k-point, without spin. A cell counts as relaxed if no force is over 0.15 eV/Å. A learned potential proposes how the ions follow a strain or a field, and directions in which it slides are pinned. That can leave one cell's modulus a fifth too high. The moduli are Voigt's averages, an upper bound. Neighbours are counted within 1.32 times the cation's usual distance to its three nearest anions, and their means are over the cations. The mean bond length averages each kind of bond's median. The formation energy is from the elements' crystals and molecules, whose runs had their own cutoff and k-meshes, with no correction. The electrons' responses are plain r²SCAN's. The spectrum is of independent electrons on a finer mesh, with the empty bands raised by HSE06's shift. Tauc's line is fitted where α is 30,000 to 200,000 per cm, and no gap is given where it ends well below the cells' lowest transitions. The index is at 633 nm, from ε∞ in a finite field, with that spectrum's dispersion.", "check_against_measurements": {"summary": "Against measurements on dense films and bulk glasses of oxides and oxynitrides, this method's mean error, and its root-mean-square error in a change, were: density 1% low and 5% (45 cases); Young's modulus 18% low and 21% (29 cases); index 1% high and 3% (34 cases); dielectric constant κ 3% low and 37% (76 cases); Tauc gap 13% low and 23% (31 cases, and 1 with no value). Over amorphous materials of all sorts, they were 1% high and 2% for 50 bond lengths, and 1% high and 13% for 53 coordination numbers. No formation energy or thermal conductivity was compared.", "properties": {"density": {"bar": "met", "least_change_taken_as_resolved": "12%"}, "Young's modulus": {"bar": "missed, with an error in a change of 21% (23% among films), against a bar of 11% and 64% for predicting no change", "least_change_taken_as_resolved": "26%"}, "refractive index": {"bar": "missed, with an error in a change of 4.1% among films, against a bar of 3.5% and 19% for predicting no change", "least_change_taken_as_resolved": "7%"}, "dielectric constant κ": {"bar": "missed, with an error in a change of 37% (45% among films), against a bar of 15% and 90% for predicting no change", "least_change_taken_as_resolved": "57%"}, "Tauc gap": {"bar": "missed, with an error in a change of 23%, against a bar of 9% and 39% for predicting no change", "least_change_taken_as_resolved": "26%"}, "mean bond length": {"bar": "missed, with an error in a change of 2.7% among films, against a bar of 2% and 22% for predicting no change", "least_change_taken_as_resolved": "4%"}, "mean coordination number": {"bar": "missed, with an error in a change of 13% (15% among films), against a bar of 10% and 69% for predicting no change", "least_change_taken_as_resolved": "17%"}}}, "density_g_per_cm3": {"mean": 3.802, "standard_error": 0.1, "cells": 6}, "youngs_modulus_gpa": {"mean": 51.457, "standard_error": 3.792, "cells": 6}, "refractive_index": {"mean": 1.838, "standard_error": 0.027, "cells": 4}, "static_dielectric_constant": {"mean": 9.521, "standard_error": 0.51, "cells": 4}, "tauc_gap_ev": {"mean": 4.72, "standard_error": 0.073, "cells": 4}, "mean_coordination": {"mean": 4.539, "standard_error": 0.033, "cells": 6}, "mean_bond_length_angstrom": {"mean": 1.822, "standard_error": 0.004, "cells": 6}, "formation_energy_ev_per_atom": {"mean": -2.182, "standard_error": 0.008, "cells": 6}, "reuss_lower_bound_on_youngs_modulus_gpa": 43.531, "neighbours": {"Ge": {"O": {"number": 4.133, "median_distance_angstrom": 1.754}}, "Nb": {"O": {"number": 5.357, "median_distance_angstrom": 1.93}}, "O": {"Ge": {"number": 1.21, "median_distance_angstrom": 1.754}, "Nb": {"number": 0.732, "median_distance_angstrom": 1.93}, "Ti": {"number": 0.173, "median_distance_angstrom": 1.846}}, "Ti": {"O": {"number": 4.733, "median_distance_angstrom": 1.846}}}, "spectrum": {"note": "Near and below the gap it includes the defect states that so fast a quench leaves.", "photon_energy_ev": [3.7, 4.2, 4.7, 5.2, 5.7, 6.2, 6.7, 7.2, 7.7], "epsilon_2": [0.0, 0.0, 0.046, 0.442, 1.667, 2.987, 3.461, 3.373, 3.163]}, "notes_on_the_results": {"remarks": ["HSE06's highest filled and lowest empty levels at Γ, which may be a defect's, lie 4.47, 4.58, 4.50, 4.41 eV apart in the cells. It puts the six levels on each side of the gap 1.17 eV further apart, on average, than r²SCAN does.", "Tauc's line is fitted to the cells' mean r²SCAN spectrum of independent electrons, raised by that much, where α is 30,000 to 200,000 cm⁻¹. α first reaches 10,000 cm⁻¹ at 4.80 eV and 100,000 cm⁻¹ at 5.45 eV.", "The cells' own indices are 1.816, 1.817, 1.915, 1.802, and those cells' mean density is 3.911 g/cm³."]}, "run_times": ["melt and quench on the learned potential PET-MAD-S 1.6 (with VASP's single points, to correct its pressure), 6 runs (97 to 104 atoms): 5,873 to 10,178 s each on 4 vCPUs (AMD EPYC).", "r²SCAN+rVV10 relaxation in VASP, 6 runs (97 to 104 atoms): 486 to 2,665 s each on 16 vCPUs (AMD EPYC, Intel Xeon).", "r²SCAN response to a field in VASP, 4 runs (97 to 101 atoms): 1,785 to 3,985 s each on 16 vCPUs (AMD EPYC, Intel Xeon).", "r²SCAN+rVV10 force constants in VASP, 4 runs (97 to 101 atoms): 1,214 to 1,612 s each on 16 vCPUs (AMD EPYC, Intel Xeon).", "r²SCAN+rVV10 elastic constants in VASP, 6 runs (97 to 104 atoms): 1,967 to 3,365 s each on 16 vCPUs (AMD EPYC, Intel Xeon).", "HSE06 levels in VASP, 4 runs (97 to 101 atoms): 281 to 357 s each on 16 vCPUs (AMD EPYC, Intel Xeon).", "r²SCAN optical spectrum in VASP, 4 runs (97 to 101 atoms): 788 to 1,480 s each on 16 vCPUs (AMD EPYC).", "r²SCAN response to a field in VASP (again, by damped steps, as the Born charges had missed their sum rule), 3 runs (97 to 101 atoms): 3,326 to 5,473 s each on 16 vCPUs (AMD EPYC, Intel Xeon)."]}